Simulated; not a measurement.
{"formula": "Pb6(BAs4O16)(AsO4)", "space_group": "P-4", "property": "electronic permittivity and Born charges", "method": {"name": "HSE06 perturbation theory, with the ions held, on the structure from r²SCAN", "program": "dft", "known_error": "In our tests of HSE06 on 19 crystals without moments, the electronic permittivity was typically 2% from the measured one, and at worst 35% too low."}, "notes": ["The indices and the reflectance, at normal incidence, hold well below the gap and above the vibrations, and the polarisability is by Clausius and Mossotti's relation. A single permittivity is a mean over directions, and the single index and the reflectance follow from the mean electronic permittivity. The principal indices are listed lowest first, and the birefringence is their spread.", "Tensors have x along a and y in the plane of a and b, and a Born tensor is that of the atom at its site's listed position, with a row for each direction of the field. An element's sites are numbered in the structure's order.", "The structure's stability wasn't tested in HSE06.", "The values leave out spin–orbit coupling.", "The remaining notes are on the crystal's structure and ground state.", "The gap in r²SCAN is typically 20 to 30% too narrow, by our tests.", "With spin–orbit coupling a gap in r²SCAN is usually too narrow, so it needn't be nearer the real one than the gap without."], "caution": "Some of these results are doubtful; see the notes after them.", "structure": {"cell": {"a": 7.226, "c": 9.739}, "sites": [["Pb", "2g", 0, 0.5, 0.5313], ["Pb", "4h", 0.3353, 0.277, 0.8242], ["B", "1a", 0, 0, 0], ["As", "1d", 0.5, 0.5, 0.5], ["As", "4h", 0.226, 0.1975, 0.1979], ["O", "4h", 0.1397, 0.3572, 0.303], ["O", "4h", -0.005, 0.7186, 0.7276], ["O", "4h", 0.0457, 0.1647, 0.0811], ["O", "4h", 0.4187, 0.6735, 0.3999], ["O", "4h", 0.3998, 0.2931, 0.1051]], "relaxed_in": "r²SCAN", "starting_structure": "a calculated one from the Materials Project"}, "values": {"electronic_permittivity": 3.61, "refractive_index": 1.9, "principal_refractive_indices": [1.897, 1.897, 1.905], "birefringence": 0.009, "reflectance_below_the_gap": 0.096, "electronic_polarisability_Å3_per_formula_unit": 56.5, "electronic_permittivity_tensor": [[3.6, 0, 0], [0, 3.6, 0], [0, 0, 3.63]], "born_charges_e": [{"site": "Pb1", "mean": 3.31, "tensor": [[3.75, -0.67, 0], [-0.57, 2.12, 0], [0, 0, 4.06]]}, {"site": "Pb2", "mean": 3.28, "tensor": [[3.2, 0.03, -0.03], [-0.01, 3.33, -0.14], [0.02, -0.27, 3.31]]}, {"site": "B", "mean": 2.86, "tensor": [[2.75, 0.65, 0], [-0.65, 2.75, 0], [0, 0, 3.09]]}, {"site": "As1", "mean": 3.83, "tensor": [[3.78, 0.15, 0], [-0.15, 3.78, 0], [0, 0, 3.93]]}, {"site": "As2", "mean": 3.68, "tensor": [[3.65, -0.09, 0.17], [0.19, 4.25, -0.09], [0.12, -0.18, 3.14]]}, {"site": "O1", "mean": -1.92, "tensor": [[-1.66, 0.12, 0.42], [0.18, -2.24, -0.37], [0.42, -0.46, -1.85]]}, {"site": "O2", "mean": -2.01, "tensor": [[-2.82, -0.29, -0.2], [-0.4, -1.43, -0.74], [-0.27, -0.69, -1.8]]}, {"site": "O3", "mean": -2.11, "tensor": [[-2.32, -0.33, -0.57], [-0.2, -1.91, -0.77], [-0.46, -0.75, -2.09]]}, {"site": "O4", "mean": -2.18, "tensor": [[-1.43, 0, -0.57], [0.02, -2.63, 0.38], [-0.61, 0.48, -2.5]]}, {"site": "O5", "mean": -2.07, "tensor": [[-2.5, -0.36, 0.2], [-0.34, -1.69, 0.15], [0.12, 0.02, -2.01]]}]}, "ground_state": {"method": "r²SCAN", "program": "dft", "energy_above_hull_meV_per_atom": 0, "magnetic_order": "none"}, "notes_on_the_results": {"notes": ["Those differ slightly, which adds to the error of any difference between the runs, and can by itself fail a check.", "The field's k-mesh was a little too coarse. So HSE06's response is corrected by two thirds of the change that r²SCAN shows from that mesh to a converged one, since HSE06's electronic permittivity changed by about that share in our tests. Uncorrected, the mean electronic permittivity is 3.54.", "The remaining notes are on the crystal's structure and ground state.", "The crystal's relaxation moved far from the starting structure.", "The ground state's band edges weren't searched for again with spin–orbit coupling, so its gap with that may be too wide."]}, "run_times": {"this_property": ["HSE06 single point (32 atoms, 4 k-points): 28 s on 16 vCPUs (Intel Xeon).", "HSE06 DFPT permittivity and Born charges with their ground state (32 atoms, 4 k-points): 9.2 min on 16 vCPUs (Intel Xeon).", "r²SCAN DFPT permittivity and Born charges with their ground state (32 atoms, 4 k-points): 81 s on 16 vCPUs (Intel Xeon).", "r²SCAN DFPT permittivity and Born charges with their ground state (32 atoms, 36 k-points, further k-points of its own for the field's response): 2.5 min on 4 vCPUs (Intel Xeon 6975P-C).", "Together these used 3.1 vCPU-hours."]}}